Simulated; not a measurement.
{"formula": "Gd2YIrAu2In3", "space_group": "Amm2", "property": "Mössbauer parameters", "of": {"nucleus": "193Ir"}, "method": {"name": "r²SCAN", "program": "dft", "known_error": "These runs use the DFT code's usual PAW data, as the ground state did."}, "notes": ["The hyperfine field rests on the calculated magnetic order, leaves out its orbital and dipolar parts, which can be as large, and isn't given as a value. It has hardly been tested at this nucleus, and may be several times off.", "Spin–orbit coupling is left out, which can move the gradients at and beside Gd, Ir, Au and In. In our tests it moved some heavy elements' by next to nothing, and Bi's in Bi₂Se₃ by over half.", "The gradients are those of the magnetic state, whose order, uneven filling of the orbitals or slight distortion can give a site a gradient or an asymmetry that the structure's symmetry forbids.", "The remaining notes are on the crystal's structure and ground state.", "r²SCAN can choose the wrong magnetic order in a metal."], "values": {"sites": {"Ir": {"isomer_shift_mm_per_s": 0.38, "quadrupole_splitting_mm_per_s": 2.23, "Vzz_1e21_V_per_m2": 14.0, "asymmetry": 0.47, "Vzz_axis": "along a", "contact_hyperfine_field_T": null}}}, "structure": {"cell": {"a": 4.005, "b": 13.252, "c": 7.673}, "sites": [["Gd", "4d", 0, 0.1993, 0], ["Y", "2a", 0, 0, 0.4028], ["Ir", "2a", 0, 0, 0.8026], ["Au", "4e", 0.5, 0.1662, 0.3014], ["In", "2b", 0.5, 0, 0.0536], ["In", "4e", 0.5, 0.1252, 0.6746]], "relaxed_in": "r²SCAN", "starting_structure": "a calculated one from the Open Quantum Materials Database"}, "ground_state": {"method": "r²SCAN", "program": "dft", "energy_above_hull_meV_per_atom": 0, "magnetic_order": "antiferromagnetic"}, "notes_on_the_results": {"notes": ["The parameters are for atoms at rest. Velocities are for the γ ray of 73 keV. The splitting has the sign of eQVzz, for the ground level's tabulated quadrupole moment Q of +751 mb (Stone, IAEA, INDC(NDS)-0833, 2021).", "At Ir the calculation gives a contact hyperfine field of size 38.3 T.", "By Löwdin's projections in the DFT code, Ir's d orbitals hold 8.17 electrons, and dxy + dx²−y² − (dxz + dyz)/2 − dz² is +0.04, with z along the axis of Vzz. These counts move charge from anions to cations, so they compare only between sites with like neighbours, and to about 0.03 electron. A positive imbalance makes Vzz more positive, but uneven p orbitals, which aren't counted, often outweigh it.", "The isomer shift is against Ir metal, from the density at the nucleus by a straight line that is fitted to the measured shifts of 7 sites. So few sites make the known error itself unsure, and five of them are complex ions, which we calculated in salts of our own choice."]}, "run_times": {"this_property": ["r²SCAN single point with electric field gradients (18 atoms, 576 k-points, spin-polarised): 5.5 min on 16 vCPUs (Intel Xeon).", "r²SCAN single point with electric field gradients on a coarser k-mesh as a check (18 atoms, 240 k-points, spin-polarised): 4.8 min on 16 vCPUs (Intel Xeon).", "r²SCAN single point (18 atoms, 240 k-points, spin-polarised): 3.2 min on 16 vCPUs (Intel Xeon).", "Together these used 3.6 vCPU-hours."]}}